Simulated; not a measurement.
{"formula": "GaAl2As3", "space_group": "Cc", "property": "large polarons", "method": {"name": "r²SCAN, by Fröhlich's model and Feynman's solution of it, from the band masses, the Born charges and the vibrations at Γ", "program": "dft", "known_error": "In our tests on six simple semiconductors and halides, the electrons' coupling lay within 20% of the value that follows from measurements in five (listed by Devreese, arXiv:cond-mat/0004497) and was half of it in CuCl (whose measured phonon we took from memory), and holes, edges of d or f bands and compounds of Pb, Bi or Po weren't tested."}, "notes": ["Spin–orbit coupling is left out. Where the edge is made of the p, d or f levels of As, it can change a mass severalfold, and the other values change with the mass.", "Masses are in electron masses, at the polar phonons' energy from each band edge, and α is the Fröhlich coupling. The model leaves out short-range forces, which can trap a carrier whatever its α.", "Here k is in the reciprocal vectors of the cell that is given.", "The remaining notes are on the crystal's structure and ground state.", "The gap in r²SCAN is typically 20 to 30% too narrow, by our tests."], "structure": {"cell": {"a": 6.948, "b": 12.042, "c": 6.947, "beta": 109.41}, "sites": [["Ga", "4a", 0, 0.0831, 0], ["Al", "4a", 0.0002, 0.2499, 0.4999], ["Al", "4a", 0.4993, 0.0833, 0.4998], ["As", "4a", 0.3745, 0.4166, 0.1248], ["As", "4a", 0.3749, 0.25, 0.6251], ["As", "4a", 0.3752, 0.0834, 0.125]], "relaxed_in": "r²SCAN", "starting_structure": "a calculated one from the Alexandria database"}, "values": {"electron_frohlich_coupling": null, "electron_polaron_binding_meV": null, "electron_polaron_mass_m_e": null, "hole_frohlich_coupling": 0.256, "hole_polaron_binding_meV": 11, "hole_polaron_mass_m_e": 0.5, "mean_longitudinal_polar_phonon_meV": 43}, "ground_state": {"method": "r²SCAN", "program": "dft", "energy_above_hull_meV_per_atom": 3, "magnetic_order": "none"}, "notes_on_the_results": {"notes": ["ε∞ is 9.15 and ε₀ is 11.2, and 1/ε∞ − 1/ε₀, as a mean over directions, is 0.0198. The longitudinal polar modes that screen most lie between 31 and 48 meV.", "Electrons, at the zone-boundary point k = (0, 1, 0): the conductivity mass is 0.34, and α uses ⟨√m⟩² = 0.38. Summed over the polar modes, α is 0.22, and with a mean phonon of 43 meV the length √(ħ/2mω) is 15.4 Å. The polaron is bound by 9.4 meV, and its mass is 0.35. With the band's anisotropy, the coupling is taken to add to the polaron's mass as α = 0.25 would in a round band. By direction and band, the masses run from about 0.24 to 1.2 or more, so one mass stands for them only roughly. None of these numbers for the electrons counts as a value, since in r²SCAN another valley, or a flat stretch of the band, lies within 0.05 eV of their edge, and the model leaves that out.", "Holes, at Γ: the conductivity mass is 0.48, and α uses ⟨√m⟩² = 0.52, over 3 bands. Summed over the polar modes, α is 0.26, and with a mean phonon of 43 meV the length √(ħ/2mω) is 13.2 Å. The polaron is bound by 10.9 meV, and its mass is 0.50. By direction and band, the masses run from about 0.092 to 2.2 or more, so one mass stands for them only roughly."]}, "run_times": {"this_property": ["r²SCAN DFPT Γ-point phonons, permittivity and Born charges with their ground state (12 atoms, 4×4×4 k-mesh, 8×8×8 k-mesh for the field's response in a reduced basis): 9.1 min on 16 vCPUs (AMD EPYC).", "r²SCAN single point with band energies, 2 runs (12 atoms, 36 k-points, bands at 105 k-points): 9 to 19 s each on 16 vCPUs.", "r²SCAN single point with band energies, 2 runs (12 atoms, 36 k-points, bands at 7 k-points): 7 to 8 s each on 4 vCPUs (AMD EPYC).", "Together these used 2.6 vCPU-hours."]}}